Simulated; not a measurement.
{"formula": "MnPSe3", "space_group": "R-3", "property": "electric field gradients and quadrupole couplings", "method": {"name": "r²SCAN+rVV10", "program": "dft", "known_error": "In our tests on 74 crystals, none a known magnet or with a U, 83 quadrupole couplings lay typically 10% from the measured ones, but small ones can be far off, and in four salts with nearly degenerate d orbitals Fe's Mössbauer splittings were mostly 1.6 to 3 times too large."}, "notes": ["The gradients are for atoms at rest. Vzz is the tensor's principal value of largest size. A coupling is the size of eQVzz/h, for the isotope's tabulated quadrupole moment Q (Stone, IAEA, INDC(NDS)-0833, 2021).", "The gradients are those of the magnetic state, whose order, uneven filling of the orbitals or slight distortion can give a site a gradient or an asymmetry that the structure's symmetry forbids. Where it makes a site's atoms differ, the largest is given. An NQR line leaves out the hyperfine field of that order, which would split it.", "The remaining notes are on the crystal's structure and ground state.", "Without a U, the gap in r²SCAN+rVV10 of a compound with moments on an open d shell can be several times too narrow.", "r²SCAN+rVV10 can choose the wrong magnetic order, or give one to a crystal that really has none."], "values": {"sites": {"Mn": {"Vzz_1e21_V_per_m2": -1.12, "asymmetry": 0.0, "Vzz_axis": "along c", "isotope": "55Mn", "quadrupole_coupling_size_MHz": 8.95, "highest_NQR_line_MHz": 2.68}, "P": {"Vzz_1e21_V_per_m2": -0.43, "asymmetry": 0.0}, "Se": {"Vzz_1e21_V_per_m2": 44.5, "asymmetry": 0.05}}}, "structure": {"cell": {"a": 6.354, "c": 20.071}, "sites": [["Mn", "6c", 0, 0, 0.1675], ["P", "6c", 0, 0, 0.4446], ["Se", "18f", -0.0009, 0.3351, 0.2512]], "relaxed_in": "r²SCAN+rVV10", "starting_structure": "a calculated one from the Materials Project"}, "ground_state": {"method": "r²SCAN+rVV10", "program": "dft", "energy_above_hull_meV_per_atom": 0, "magnetic_order": "antiferromagnetic"}, "notes_on_the_results": {"notes": ["By Löwdin's projections, Mn's d orbitals hold 5.36 electrons, and dxy + dx²−y² − (dxz + dyz)/2 − dz² is −0.03, with z along the axis of Vzz. These counts move charge from anions to cations, so they compare only between sites with like neighbours, and to about 0.03 electron. A positive imbalance makes Vzz more positive, but uneven p orbitals, which aren't counted, often outweigh it."]}, "run_times": {"this_property": ["r²SCAN+rVV10 single point with electric field gradients (10 atoms, 196 k-points, spin-polarised): 45 s on 16 vCPUs (Intel Xeon).", "r²SCAN+rVV10 single point (10 atoms, 196 k-points, spin-polarised): 26 s on 16 vCPUs (AMD EPYC).", "Together these used 19 vCPU-minutes."]}}